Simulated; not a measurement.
{"formula": "TiMnFeGe", "space_group": "F-43m", "property": "Bader charges", "method": {"name": "r²SCAN, with Bader's analysis of the density", "program": "our DFT code", "known_error": "In our tests on over 100 crystals, our DFT code's and VASP's mean charges of an element differed by 0.01 e in the median, and by about 0.3 e at most, in perchlorates, where our DFT code's match a calculation with all the electrons."}, "notes": ["A Bader charge is not an oxidation state: in a salt it's usually smaller, and in an alloy it also counts how the atoms share the space.", "Our own script averages the atoms' charges, and gives any maximum of the density on a bond between two like atoms of a non-metal or metalloid to those atoms.", "Electrons between the atoms, as in an electride, count as an atom's unless the density has a maximum there.", "The remaining notes are on the crystal's structure and ground state.", "r²SCAN puts the magnetic metals Cr, Fe and Co too low in energy beside many of their compounds, so one that has been made can seem unstable, most of all where that element is among its competing phases.", "r²SCAN can give a metal moments that are too large, or that the real one lacks, and can choose the wrong order."], "values": {"mean_charges_e": {"Ti": 1.08, "Mn": 0.09, "Fe": -0.27, "Ge": -0.9}, "mean_basin_volumes_Å3": {"Ti": 10.5, "Mn": 12.9, "Fe": 13.6, "Ge": 17.7}}, "structure": {"cell": {"a": 6.023}, "sites": [["Ti", "4a", 0, 0, 0], ["Mn", "4c", 0.25, 0.25, 0.25], ["Fe", "4d", 0.75, 0.75, 0.75], ["Ge", "4b", 0.5, 0.5, 0.5]], "relaxed_in": "r²SCAN", "starting_structure": "a calculated one from the Open Quantum Materials Database"}, "ground_state": {"method": "r²SCAN", "program": "our DFT code", "energy_above_hull_meV_per_atom": 184, "magnetic_order": "ferrimagnetic"}, "run_times": {"this_property": ["Our DFT code, r²SCAN single point with Bader charges (4 atoms, 16×16×16 k-mesh, spin-polarised): 64 s on 4 vCPUs (AMD EPYC)."]}}